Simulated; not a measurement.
{"formula": "Sr5Al5Sb", "space_group": "P-6m2", "property": "orbital make-up of the electronic states", "method": {"name": "r²SCAN, with Löwdin's projections of the states", "program": "our DFT code", "known_error": "In our tests on 61 crystals, our DFT code and VASP agreed within 0.05 eV on a centre and 1 point on a share nine times in ten, but another choice of orbitals often changes a share by 10 to 60% of itself, and typically moves a centre by 0.1 eV, or by 0.3 for an early metal's d and 0.7 for a metal's p."}, "notes": ["Our DFT code projects the states on free atoms' orbitals, made orthogonal by Löwdin's method, and our own script averages over energy, so counts and shares are approximate.", "A shell's centre is the mean energy of the middle 80% of its filled states, over all its element's atoms, and its marks are the means around their 10% and 90% points. Its count includes its share of the bonds, so a formally empty shell has one too.", "Energies are from the Fermi level, and states are counted down to −17 eV. A shell may have gaps between its marks, so its centre is a mean and needn't be a level. Weight in a distant band can pull a mark far out, and the centre too.", "Densities of states are of both spins, and are converged to about 5%, except beside narrow peaks and in dips. Those at the Fermi level are averaged over about 0.1 eV, so beside a steep edge they take in its tail.", "The rest of the states lies in shells that aren't named, such as most elements' outer s, or in no orbital, as between the atoms. Most metals' empty p shells aren't projected on, so their neighbours' counts and shares take in part of that weight.", "The empty d shell of Sr is projected on for the shares, and not for the counts.", "The d shell of Sr is wide enough to take in part of the neighbours' states, so its weight at the Fermi level can be too high.", "These states are calculated without spin–orbit coupling, which would split Sb 5p."], "caution": "The crystal's structure or ground state is in some doubt; see the notes after the results.", "values": {"filled_shells": {"Al 3p": {"electrons_per_atom": 2.7, "centre_eV": -2.45, "lower_mark_eV": null, "upper_mark_eV": -0.7}, "Sb 5s": {"electrons_per_atom": 1.8, "centre_eV": -9.34, "lower_mark_eV": -9.5, "upper_mark_eV": -8.7}, "Sb 5p": {"electrons_per_atom": 4.8, "centre_eV": -2.5, "lower_mark_eV": -3.3, "upper_mark_eV": -1.7}}, "states_at_the_fermi_level_per_eV_per_atom": 0.088, "mean_states_per_eV_per_atom_in_ranges_from_the_fermi_level": {"−1.5 to 0 eV": 0.4, "−0.3 to 0 eV": 0.16, "0 to 0.3 eV": 0.3, "0 to 1.5 eV": 0.6}, "shares_at_the_fermi_level_percent": {"Al 3p": 43, "Sr 4d": 42, "Sb 5p": 2, "Sb 5s": 1, "the rest": 12}, "states_at_the_fermi_level_per_eV_per_atom_of_its_element": {"Sr 4d": 0.081, "Al 3p": 0.084, "Sb 5s": 0.009, "Sb 5p": 0.021}}, "structure": {"cell": {"a": 5.818, "c": 10.802}, "sites": [["Sr", "1a", 0, 0, 0], ["Sr", "2h", "1/3", "2/3", 0.3259], ["Sr", "2i", "2/3", "1/3", 0.2089], ["Al", "2g", 0, 0, 0.3077], ["Al", "3k", 0.8267, 0.1733, 0.5], ["Sb", "1c", "1/3", "2/3", 0]], "relaxed_in": "r²SCAN", "starting_structure": "a calculated one, made by putting other elements into a structure from the Materials Project or the Crystallography Open Database and relaxing it with the learned potential PET-OMat"}, "ground_state": {"method": "r²SCAN", "program": "our DFT code", "energy_above_hull_meV_per_atom": 18, "magnetic_order": "none"}, "notes_on_the_results": {"notes": ["Part of Al 3p lies far down, among the s bands, which pull its lower mark down to −6.1 eV, so that isn't given as a value.", "Within 1.5 eV of the Fermi level the density of states, per eV and atom and averaged over about 0.1 eV, is highest (0.81) at +0.55 eV. Within 1.5 eV of the Fermi level it is lowest (0.075) at −0.05 eV.", "The remaining notes are on the crystal's structure and ground state.", "The ground state's bands, in r²SCAN, touch or overlap only slightly, and that functional can close a real gap."]}, "run_times": {"this_property": ["Our DFT code, r²SCAN single point with density of states, 2 runs (11 atoms, 196 k-points, 1,014-point k-mesh for the density of states): 24 to 26 s each on 16 vCPUs (AMD EPYC).", "Of these, the runs added for the analysis of the shells (methods run: r²SCAN) used 6.9 vCPU-minutes.", "Of these, the runs added for the analysis of the Fermi level (methods run: r²SCAN) used 6.4 vCPU-minutes.", "A calculation may also rest on runs that weren't added for it."]}}